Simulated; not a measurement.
{"formula": "Sr2La3CoFe4O15", "space_group": "R3m", "property": "magnetic moments under pressure", "method": {"name": "r²SCAN+U (U = 2.3 eV on Co and 2.5 eV on Fe), from cells of slightly less and more volume with the shape and atoms relaxed, at 0 K", "program": "dft", "known_error": "In our tests of r²SCAN on three strongly magnetic metals, the net moment's fall with pressure was within 12% of the measured one in two of them, but three times too small in YFe₂, and in 29 crystals whose d ln m/d ln V was 1 or more, another meta-GGA found no magnetic order in half, and typically differed by a factor of two in the rest."}, "notes": ["The remaining notes are on the crystal's structure and ground state.", "r²SCAN+U can choose the wrong magnetic order, or give one to a crystal that really has none."], "caution": "Some of these results are doubtful; see the notes after them.", "values": {"log_moment_slope_with_log_volume": 0.14, "hydrostatic_bulk_modulus_GPa": 184}, "structure": {"cell": {"a": 5.465, "c": 33.493}, "sites": [["Sr", "3a", 0, 0, 0], ["Sr", "3a", 0, 0, 0.2045], ["La", "3a", 0, 0, 0.3975], ["La", "3a", 0, 0, 0.605], ["La", "3a", 0, 0, 0.8021], ["Co", "3a", 0, 0, 0.3016], ["Fe", "3a", 0, 0, 0.1017], ["Fe", "3a", 0, 0, 0.5027], ["Fe", "3a", 0, 0, 0.701], ["Fe", "3a", 0, 0, 0.9036], ["O", "9b", 0.163, 0.837, 0.3348], ["O", "9b", 0.1642, 0.8358, 0.7375], ["O", "9b", 0.1652, 0.8348, 0.5342], ["O", "9b", 0.1713, 0.8287, 0.1357], ["O", "9b", 0.1683, 0.8317, 0.9352]], "relaxed_in": "r²SCAN+U (U = 2.3 eV on Co and 2.5 eV on Fe)", "starting_structure": "a calculated one from the Materials Project"}, "ground_state": {"method": "r²SCAN+U", "program": "dft", "energy_above_hull_meV_per_atom": 23, "magnetic_order": "antiferromagnetic", "kind_of_order_is_decided_in_this_method": false}, "notes_on_the_results": {"notes": ["With 2% less and more volume (steps of 0.02 in ln V), and the shape and atoms relaxed, in the same magnetic order, the pressure changes by +3.84 and −3.51 GPa, which is a bulk modulus of 184 GPa. Each 1% of volume changes a by 0.33% and c by 0.34%.", "The integral of the spin density's size, which is 0.71 μB per atom, changes by −0.29% when squeezed and by +0.29% when stretched, so d ln m/d ln V is 0.14.", "Its elastic constants didn't settle whether the structure is mechanically stable, and these results are for it with its symmetry kept.", "The remaining notes are on the crystal's structure and ground state.", "The magnetic order is undecided, since a last start reached a state below the one that is given, and no other orders were tried there.", "Against the structure on which the magnetic orders were first compared, the lowest one's relaxation shifts atoms by up to 0.05 Å.", "Relaxed from bonds that are long and short in turn from ion to ion, which the starting structure's symmetry forbids, the crystal reaches a state with opposed spins that lies 68 meV per Co or Fe atom below the state that is given. That shifts atoms by up to 0.29 Å, and the gain includes any tilts or other moves that come with it. So it would distort, and the values are the undistorted crystal's.", "The crystal comes out as a metal with its U, which suits insulators: a U favours moments, and an order of charges or orbitals that would open a gap can be missed."]}, "run_times": {"this_property": ["r²SCAN+U relaxation in a fixed cell, 5 runs (50 atoms, 196 k-points, spin-polarised): from 2.8 min (2 steps) to 6.0 min (7 steps) on 16 vCPUs (AMD EPYC), summing to 23 min."]}}